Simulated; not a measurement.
{"formula": "MnO2", "space_group": "P4_2/mnm", "property": "electronic permittivity and Born charges", "method": {"name": "HSE06 perturbation theory, with the ions held, on the structure from r²SCAN+U (U = 1.7 eV on Mn), in its magnetic order and averaged over that order's domains", "program": "dft", "known_error": "In our tests of HSE06 on 15 magnetic insulators, beside four in which it gave no value or didn't finish, the electronic permittivity was typically 6% from the measured one, and no crystal's mean error was much over 10%, except in two compounds of Eu, whose values were 20 and 51% too high."}, "notes": ["The indices and the reflectance, at normal incidence, hold well below the gap and above the vibrations, and the polarisability is by Clausius and Mossotti's relation. A single permittivity is a mean over directions, and the single index and the reflectance follow from the mean electronic permittivity. The principal indices are listed lowest first, and the birefringence is their spread.", "Tensors have x along a and y in the plane of a and b, and a Born tensor is that of the atom at its site's listed position, with a row for each direction of the field.", "The structure's stability wasn't tested in HSE06.", "The remaining notes are on the crystal's structure and ground state.", "In our tests on oxides, the gap in r²SCAN with a U missed measured ones by 0.5 eV on average, and was about as often too wide as too narrow.", "r²SCAN+U can choose the wrong magnetic order, or give one to a crystal that really has none."], "caution": "Some of these results are doubtful; see the notes after them.", "structure": {"cell": {"a": 4.387, "c": 2.879}, "sites": [["Mn", "2a", 0, 0, 0], ["O", "4f", 0.3052, 0.3052, 0]], "relaxed_in": "r²SCAN+U (U = 1.7 eV on Mn)", "starting_structure": "a calculated one from the Materials Project"}, "values": {"electronic_permittivity": 8.5, "refractive_index": 2.92, "principal_refractive_indices": [2.847, 2.847, 3.05], "birefringence": 0.203, "reflectance_below_the_gap": 0.239, "electronic_polarisability_Å3_per_formula_unit": 4.73, "electronic_permittivity_tensor": [[8.1, 0, 0], [0, 8.1, 0], [0, 0, 9.3]], "born_charges_e": [{"site": "Mn", "mean": 5.52, "tensor": [[5.29, 1.3, 0], [1.3, 5.29, 0], [0, 0, 5.99]]}, {"site": "O", "mean": -2.76, "tensor": [[-2.64, -1.73, 0], [-1.73, -2.64, 0], [0, 0, -2.99]]}]}, "measured": ["Measured: refractive index 2.4 (pyrolusite, at 589 nm)."], "ground_state": {"method": "r²SCAN+U", "program": "dft", "energy_above_hull_meV_per_atom": 0, "magnetic_order": "antiferromagnetic"}, "notes_on_the_results": {"notes": ["Where the gap without exact exchange is narrow or closed, as it is here, HSE06's electronic permittivity can be far off.", "The remaining notes are on the crystal's structure and ground state.", "The crystal's relaxation began in space group Pnnm with 6 atoms in the primitive cell, and ended within 0.03 Å of the higher symmetry of space group P4_2/mnm."]}, "run_times": {"this_property": ["HSE06 single point (6 atoms, 144 k-points, spin-polarised): 16 s on 16 vCPUs (Intel Xeon).", "HSE06 DFPT permittivity and Born charges with their ground state (6 atoms, 144 k-points, 576-point k-mesh for the field's response in a reduced basis, 1,600-point k-mesh for the sum of the electric susceptibility, 36-point k-mesh for the exact exchange in that response, spin-polarised): 15 min on 16 vCPUs (Intel Xeon).", "Together these used 4.0 vCPU-hours."]}}